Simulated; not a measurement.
{"defect": "a dangling bond on N, backed by two Si", "passivant": "H", "place": "3.7 Å into the amorphous Si₃N₄ from interface 2, Si₃N₄ under SiO₂", "stack": "SiO₂ on Si₃N₄", "series": ["one dangling bond's passivants (at H87, a dangling bond on N, backed by two Si) in a stack of SiO₂ on Si₃N₄, by the passivant", "H on the dangling bonds in a stack of SiO₂ on Si₃N₄"], "model": "The clean cell has 264 atoms and is 11.3 × 11.3 Å in the plane. It repeats 14 Å of amorphous Si₃N₄ and 12 Å of amorphous SiO₂, with no vacuum. The two glasses are one small, fully bonded network, of about 2.8 g/cm³ in the nitride and 2.3 in the oxide. 7% of the nitride's atoms are H, which its band edges and permittivity leave out. The cell is one of 48 networks that were annealed by switching bonds under a model of springs, with 11 H atoms on chosen sorts of site. The learned potential PET-MAD relaxed the lowest, and r²SCAN chose among eight for a low energy, a clean gap and a usual density. The cell was aged until 47 anneals and pushes with PET-MAD proposed nothing that r²SCAN put 0.01 eV lower. r²SCAN then relaxed its atoms and its period. A real interface has many local structures, and this is only one.", "method": "Plane-wave PAW DFT in our DFT code, with waves that fade out about a cutoff of 510 eV and end at 561, the one k-point (¼, ¼, ¼) and 0.01 eV of Gaussian smearing. The meta-GGA r²SCAN and the screened hybrid HSE06 each relaxed all the atoms, at a fixed lattice. The learned potential PET-MAD, which knows no charge, relaxed 11 starts of the bare defect and 14 with the passivant, and proposed their forms. Rough neutral single points, and then the relaxed states' orbitals, suggested which charges could be stable with the Fermi level between about -0.3 and 4.7 eV on HSE06's scale below. No charge past ±4 was tried, nor past ±2 in a cell that differs from the clean one only by an O atom or an added H. r²SCAN relaxed the likeliest forms, and any that were built by rule, with the charge +3, +2, +1, 0 or −1 when bare and 0 with the passivant. In each charge that the passivated one held, it also relaxed any new form among the lowest two that another learned potential found from those forms and 32 or more distortions. HSE06 relaxed the lowest of them, and further starts. Each charge's lowest state was then solved again with a free spin and a search for lower electronic states. A charge counts only if it stays at the defect, and its periodic images are removed by this study's own solution of Komsa and Pasquarello's model for layered dielectrics. The single points are only of the charges that HSE06 holds. So small a cell can't show a shallow level. A layer's band edges are calculated apart, in the same functional on a k-mesh, and lined up by the potential at its inner atoms. They are the bulk material's, and lack a thin layer's confinement, though a monolayer's are those of the lone sheet. A crystal's have r²SCAN's shift from spin–orbit coupling, which nothing else has, and a glass's lie in the tails of its bands. No energy has vibrations or temperature.", "known_errors": "Against 10 measured activation energies of H₂'s reaction with dangling bonds and of the H's loss, with zero-point terms, HSE06 was 0.35 eV off on average (16% of their size). That missed our marks, but beat predicting no change between like cases. The others' mean misses were: HISS 0.36 eV (17%), r²SCAN 0.39 eV (18%). At the Si and Ge of a channel, its barriers counted from H₂ in the gas were on average 0.33 eV too low (21%), and its energies to free an H atom 0.48 eV too high (18%). Some of the measured barriers count from H₂ dissolved in the oxide, which could move that first error by 0.1 eV (6%) either way. Those are all in Si, SiGe, SiC or SiO₂, and no other material's, passivant's or step's energy was checked. r²SCAN's anharmonic X–H stretches were on average 2.6% from 12 measured ones, some of them on free surfaces. That failed our check, as it did no better between like cases than predicting no change. Against 10 measured levels of dangling bonds at Si and SiC under SiO₂, HSE06 was 0.58 eV off on average (28% of the gap). That failed our check, as it did no better between like cases than predicting no change. On Si its +1/0 levels were on average 0.31 eV too low (28%), and its 0/−1 levels 0.13 eV too high (12%). On SiC those of a C adatom over a second-layer C, which may not be the measured centre, were 2.01 eV too high (62%). Against 46 measured levels of main-group defects in bulk crystals, placed in the middle of such stacks' channels, HSE06 gave a value for 43, and was 0.13 eV off on average (7% of the gap). That missed our marks, but beat predicting no change between like cases. Against 24 measured levels of transition metals placed likewise, HSE06 was 0.18 eV off on average (13% of the gap). That passed our check. Against 9 measured levels in insulators, which are less surely assigned, HSE06 gave a value for 7, and was 0.54 eV off on average (8% of the insulator's calculated gap), mostly too low. That missed our marks, but beat predicting no change between like cases. Against 36 measured valence offsets at insulators, HSE06 was 0.73 eV off on average (36% of their size), mostly too low. That missed our marks, but beat predicting no change between like cases. HSE06's isotropic hyperfine couplings were a median of 22% from 9 measured ones. That missed our marks, but beat predicting no change between like cases. This stack's HSE06 barrier for holes from amorphous Si₃N₄ into amorphous SiO₂, as a mean over its interfaces, is 0.28 eV (11%) under one laboratory's measurement. At the nitride's K centre (a dangling bond on Si with three N behind it), HSE06 had the neutral's spin on that Si, as measured, at 6 of 6 sites, and the measured negative U at 2 of 6 sites (with no value at 1). The mean of its two levels was 1.22 eV too low (27% of the gap). This is no independent check. A 4×4 k-mesh moved r²SCAN's formation energies of seven defects by up to 0.03 eV (about 1%) in a stack on Si that is 12 Å wide, and a Si vacancy's by 0.18 eV (about 5%) in one of 11 Å. The search for forms had one round unless the method says two, and it can miss a lower one, above all in a glass. After one round, a harder search put some charge over 0.1 eV lower in r²SCAN in 18 of 70 random defects, by 0.55 eV on average (19% of those formation energies) and up to 1.3. After two, a third round did so in 8 of 50 others, by 0.47 eV on average (23% of those formation energies) and up to 1.0. A state with fewer than two unpaired electrons had our DFT code's light search for lower electronic states, and its standard one lowered none of 180 such states. In 139 defects, VASP's r²SCAN levels on the same structures differed by 0.02 eV on average (0.8% of the first layer's HSE06 gap). In 73 cases drawn at random, a wider search from another seed found a passivated form over 0.1 eV lower in r²SCAN for 21, by up to 3.44 eV (74% of its binding energy). In 69 cases, VASP's r²SCAN binding energy on the same structures differed by 0.03 eV on average (0.5%).", "notes": ["The passivated site is the clean stack's own, which was built round this H.", "In each charge the search preferred forms in which the passivant stays as a cap on that atom. One with other bonds can be lower.", "Where a charge has rebonded, that goes into its binding and reaction energies too.", "Bare: In HSE06's charge +2 and +1 every held start rebonded, so that the defect left the site at which it was made, or spread into the glass. A level to a charge that stayed includes that rearrangement, which needn't be undone when the carrier returns.", "Bare: A level within about 1 eV of an edge of amorphous Si₃N₄ may be that of a carrier which the glass traps by itself, beside the defect.", "With the passivant: No other charge was run, as no form had an orbital at the defect that could take one in that range. This cell can't show a shallow level."], "conventions": "Edges, levels and orbitals count from each functional's own valence edge of amorphous Si₃N₄, where that layer comes nearest to the bare defect. A built-in field makes that edge vary with depth, which moves any energy that changes the charge. A binding energy is what it takes to remove the passivant, and a reaction energy is negative where passivation gives energy off. An energy at an edge or at mid-gap has the Fermi level there in amorphous Si₃N₄, and each defect in its lowest held charge. Atoms keep their numbers in the clean stack, added ones follow those, and z runs across the layers. Each near atom is at its periodic image nearest the defect, so a bond may cross the cell's edge. An IAO charge is an atom's charge in our DFT code's intrinsic atomic orbitals.", "band_edges_eV": {"HSE06": {"amorphous Si₃N₄": {"valence": 0.0, "conduction": 4.44}, "amorphous SiO₂": {"valence": -2.34, "conduction": 5.14}}, "HISS": {"amorphous Si₃N₄": {"valence": 0.0, "conduction": 5.27}, "amorphous SiO₂": {"valence": -2.55, "conduction": 6.0}}, "TASK": {"amorphous Si₃N₄": {"valence": 0.0, "conduction": 4.51}, "amorphous SiO₂": {"valence": -2.29, "conduction": 6.21}}, "r²SCAN": {"amorphous Si₃N₄": {"valence": 0.0, "conduction": 3.55}, "amorphous SiO₂": {"valence": -2.11, "conduction": 4.25}}}, "binding_energy_eV": {"against a free H atom": {"with both in charge 0": {"HSE06": 5.07, "HISS": 5.15, "r²SCAN": 4.95}, "at the valence edge": {"HSE06": 3.74, "HISS": 3.17, "r²SCAN": 4.95}, "at mid-gap": {"HSE06": 3.96, "HISS": 4.14, "r²SCAN": 3.73}, "at the conduction edge": {"HSE06": 1.74, "HISS": 1.5, "r²SCAN": 1.96}}}, "reaction_energy_at_mid-gap_eV": {"exchanging atoms with H₂ molecules": {"HSE06": -1.69, "HISS": -1.88, "r²SCAN": -1.4}}, "effect on the gap of amorphous Si₃N₄": {"bare, it has a deep level in the gap, with a charge that has rebonded; with the passivant, it is neutral across the gap": ["HSE06", "HISS"], "bare, it has a deep level in the gap; with the passivant, it is neutral across the gap": ["r²SCAN"]}, "lowest_held_charges_as_the_Fermi_level_rises_through_that_gap": {"bare": {"HSE06": ["+2", "0", "−1"], "HISS": ["+2", "0", "−1"], "TASK": ["+2", "+1", "0", "−1"], "r²SCAN": ["0", "−1"]}, "passivated": {"HSE06": ["0"], "HISS": ["0"], "r²SCAN": ["0"]}}, "charge_transition_levels_eV": {"bare": {"+2/+1, which are never the lowest together in HSE06": {"HSE06": 0.75, "HISS": 1.2, "TASK": 0.05, "r²SCAN": 0.07}, "+2/0": {"HSE06": 0.66, "HISS": 0.99, "TASK": 0.06, "r²SCAN": -0.05}, "+1/0, which are never the lowest together in HSE06": {"HSE06": 0.57, "HISS": 0.78, "TASK": 0.08, "r²SCAN": -0.18}, "0/−1": {"HSE06": 1.11, "HISS": 1.63, "TASK": 0.58, "r²SCAN": 0.56}}, "passivated": "No deep level was found."}, "agreement_of_the_functionals": {"spread_of_the_binding_energy_at_mid-gap": "0.41 eV, or 10% of HSE06's binding energy", "all_give_the_reaction_with_the_elements_one_sign": true, "all_give_one_effect_on_the_gap": false}, "bare_at_mid-gap_in_HSE06": [{"charge": "−1", "net_spin_moment_mu_B": 0, "atoms": [{"atom": "N86", "bonds_angstrom": {"Si121": 1.638, "Si147": 1.654}, "bond_angles_degrees": [120.7], "iao_charge": -1.17, "iao_charge_in_the_clean_stack": -1.0}], "largest_move_of_a_host_atom_angstrom": {"within 5 Å": 0.13, "beyond": 0.12}, "localised_orbitals": [{"eV": 0.5, "spin": "both", "filling": 1.0, "share_on_the_near_atoms": 0.9, "largest_shares": {"N86": 0.6}}, {"eV": 0.67, "spin": "both", "filling": 1.0, "share_on_the_near_atoms": 0.83, "largest_shares": {"N86": 0.5, "N26": 0.08}}], "included_correction_for_periodic_images_eV": 0.13}], "passivated_in_HSE06": [{"charge": "0", "net_spin_moment_mu_B": 0, "atoms": [{"atom": "N86", "bonds_angstrom": {"H87": 1.007, "Si121": 1.715, "Si147": 1.728}, "bond_angles_degrees": [115.9, 117.8, 124.2], "iao_charge": -1.0, "iao_charge_in_the_clean_stack": -1.0}, {"atom": "H87", "bonds_angstrom": {"N86": 1.007}, "iao_charge": 0.31, "iao_charge_in_the_clean_stack": 0.31}], "distances_across_the_defect_angstrom": {"N86–H87": 1.01}, "largest_move_of_a_host_atom_angstrom": {"within 5 Å": 0.0, "beyond": 0.0}, "included_correction_for_periodic_images_eV": 0.0, "near_atoms_angstrom": {"N86": [0.39, 0.3, 0.11], "H87": [-0.39, -0.3, -0.11], "Si147": [1.02, 1.23, -1.2], "Si121": [1.23, 0.01, 1.58], "N48": [-1.6, -1.52, 1.15], "N24": [-2.54, 0.36, -0.5], "N41": [-1.29, -2.22, -1.24], "Si165": [-2.67, -0.27, 1.15], "N26": [2.81, 0.19, 1.0], "N43": [0.85, -1.53, 2.44], "N18": [0.18, 1.18, -2.76], "Si177": [-2.49, -1.05, -1.6], "N9": [1.19, 2.87, -0.77], "O261": [0.99, -1.27, -2.79], "N8": [2.61, 0.78, -1.75], "Si178": [-0.71, -2.2, 2.38], "N65": [1.05, 1.08, 2.97], "Si182": [-1.63, -2.95, 0.27], "Si157": [3.38, -0.26, -0.62]}}], "hydrogen's_vibrations_in_r²SCAN": {"charge": "0", "stretches_with_only_that_bond's_atoms_moving_per_cm": [{"bond": "N86–H87", "length_angstrom": 1.008, "with_H": {"harmonic": 3571, "anharmonic_fundamental": 3414}, "with_D": {"harmonic": 2609, "anharmonic_fundamental": 2525}}], "harmonic_modes_of_its_H_with_all_other_atoms_held_per_cm": [416, 1070, 3460], "their_zero_point_energy_eV": {"H": 0.307, "D": 0.217}}, "run_times": ["r²SCAN relaxation in our DFT code, 14 runs (263 to 264 atoms): 37 to 953 s each on 16 vCPUs (AMD EPYC, Intel Xeon, Intel Xeon 6975P-C).", "search of the defect's forms with the learned potential PET-MAD, 2 runs (263 to 264 atoms): 141 to 270 s each on 16 vCPUs (AMD EPYC, Intel Xeon).", "r²SCAN single point with a search for lower states in our DFT code, 7 runs (263 to 264 atoms): 89 to 379 s each on 16 vCPUs (AMD EPYC, AMD EPYC 9755).", "r²SCAN rough single points on the proposed forms in our DFT code, 2 runs (263 to 264 atoms): 55 to 64 s each on 16 vCPUs (AMD EPYC).", "HSE06 relaxation in our DFT code (264 atoms): 22 s on one H200.", "HSE06 single point with a search for lower states in our DFT code (264 atoms): 29 s on one H200.", "HSE06 relaxation in our DFT code, 6 runs (263 to 264 atoms): 250 to 991 s each on 16 vCPUs (AMD EPYC, Intel Xeon, Intel Xeon 6975P-C).", "HSE06 single point with a search for lower states in our DFT code, 5 runs (263 to 264 atoms): 380 to 1,332 s each on 32 vCPUs (AMD EPYC, AMD EPYC 9755, Intel Xeon).", "HISS single point with a search for lower states in our DFT code, 5 runs (263 to 264 atoms): 618 to 1,498 s each on 32 vCPUs (AMD EPYC, Intel Xeon).", "HISS single point with a search for lower states in our DFT code (264 atoms): 62 s on one H200.", "TASK single point with a search for lower states in our DFT code, 5 runs (263 to 264 atoms): 92 to 339 s each on 16 vCPUs (AMD EPYC, Intel Xeon).", "relaxations with a learned potential, and not DFT (264 atoms): 8 s on one shared H100.", "r²SCAN displacements of hydrogen in our DFT code (264 atoms): 472 s on 16 vCPUs (Intel Xeon)."]}